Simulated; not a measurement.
{"formula": "AgGaO2", "space_group": "R-3m", "property": "point defect", "of": {"defect": "N on O's site"}, "method": {"name": "HSE06 supercell at one k-point, with the atoms relaxed from where r²SCAN left them after a search in PBEsol, and corrected for its size, with r²SCAN's changes of energy in a larger supercell of 140 atoms", "program": "VASP 6.6.1, with our DFT code for the band gap and the permittivities, and pydefect 0.10.1 for the correction", "known_error": "Only two deep acceptors' levels were checked, which were 0.06 and 0.13 eV deeper than measured; those tests had no larger supercell and no relaxation in the hybrid."}, "notes": ["Charges from +1 to −1 were calculated, in a supercell of 72 atoms whose images lie 9.7 Å apart. There, at one mean-value k-point, away from Γ, VASP relaxed ten defect structures with PBEsol, and then, with r²SCAN, the best at each charge that the defect held. A relaxation stops, often at its first step in the second functional, once it is predicted to gain under 4 meV more in the first or 8 meV in the second, and that gain is counted. One that runs out of steps may have up to 50 meV left. The size correction (after Kumagai and Oba) uses a static permittivity of 8.3 to 11.8 by axis.", "Only the nearest neighbours are listed, so longer bonds may be left out.", "The remaining notes are on the crystal's structure and ground state.", "r²SCAN puts Cu's and Ag's filled d levels too high, so such a compound's gap is typically 0.8 to 1.5 eV too narrow, and can close."], "values": {"host_band_gap_eV": 2.02, "stable_charges": [0, -1], "transition_levels": [{"charges": "0/-1", "above_valence_band_eV": 0.63, "below_conduction_band_eV": 1.39}], "capture_of_a_carrier": {"charge_before": 0, "captures": "electron", "zero_phonon_line_eV": 1.39, "relaxation_energy_eV": 0.29, "mean_phonon_energy_meV": 58, "huang_rhys_factor": 4.9, "classical_barrier_to_nonradiative_capture_eV": 1.06, "emission_peak_if_radiative_eV": 1.1, "emission_width_at_300_K_eV": 0.34}}, "structure": {"cell": {"a": 2.984, "c": 18.626}, "sites": [["Ag", "3a", 0, 0, 0], ["Ga", "3b", 0, 0, 0.5], ["O", "6c", 0, 0, 0.1128]], "relaxed_in": "r²SCAN", "starting_structure": "a calculated one from the Open Quantum Materials Database"}, "ground_state": {"method": "r²SCAN", "program": "our DFT code", "energy_above_hull_meV_per_atom": 0, "magnetic_order": "none"}, "notes_on_the_results": {"notes": ["VASP then relaxed the perfect cell and four of the defect's structures in HSE06, on the same lattice. The perfect cell's atoms hardly moved. The valence-band top is the perfect cell's highest level, moved by r²SCAN's step from its k-point to the true top, and the gap of 2.0 eV is HSE06's by our DFT code.", "With r²SCAN, VASP also relaxed the states that are stable or nearly so in a larger supercell, of 140 atoms whose images lie 12.9 Å apart, and corrected them likewise. That changed their energies by −0.01 eV at 0 and 0.00 eV at −1. HSE06 wasn't run in that cell, and its energies at those charges are given the same changes.", "As the Fermi level rises through the gap, the defect's charge goes from 0 to −1. (0/−1) lies 0.63 eV above the valence-band top and 1.39 eV below the conduction-band bottom. No positive state was found to be stable in the gap (though the crossing (+1/0) lies only 0.10 eV inside the valence band).", "Counting from the valence-band top, the study from r²SCAN's energies, in the same gap, has (0/−1) at 0.94 eV. Not all of that study's levels are settled.", "At a charge of −1, it has 3 Ga at 1.95 Å and 1 Ag at 2.04 Å, where O had 3 Ga at 1.99 Å and 1 Ag at 2.10 Å. At a charge of 0, with one unpaired electron and 47% of the atoms' spin on one N and one Ag, it has 3 Ga at 1.98 Å and 1 Ag at 2.03 Å, where O had 3 Ga at 1.99 Å and 1 Ag at 2.10 Å.", "The defect's own relaxation in HSE06 gained 0.02 eV at +1, 0.01 eV at 0 and 0.01 eV at −1.", "At a charge of 0 the defect can capture an electron from the conduction-band bottom, which frees 1.39 eV. The atoms then move, by 1.0 amu^½ Å in mass-weighted distance, and give 0.29 eV to phonons, so the emission peaks at 1.10 eV. Of that relaxation, 0.16 eV is the correction for the cell's size, mostly for the ions' polarisation beyond it. The motion and its forces are only those within the cell. By the forces that set off that motion, the phonons' mean energy is 58 meV, and so the Huang–Rhys factor is 4.9. That makes the band 0.30 eV wide at half its height in the cold, and 0.34 eV at 300 K. The two states' parabolas cross 1.1 eV up, which is the classical barrier to capture without light. Any error in HSE06's gap passes into these energies. Stiff modes rule the phonons' mean energy, so the Huang–Rhys factor is a lower bound. In our one test, HSE06 put the emission of C in GaN 0.6 eV too low."]}, "run_times": {"this_property": ["Our DFT code, r²SCAN single point (4 atoms, 256 k-points): 5 s on 4 vCPUs (AMD EPYC).", "Our DFT code, HSE06 single point with band energies (4 atoms, 432 k-points, bands at 1 k-point): 19 s on 16 vCPUs (AMD EPYC).", "Our DFT code, r²SCAN single point with band energies (4 atoms, 400 k-points, bands at 4 k-points): 6 s on 4 vCPUs (AMD EPYC).", "Our DFT code, r²SCAN DFPT Γ-point phonons, permittivity and Born charges with their ground state (4 atoms, 432 k-points, further k-points of its own for the field's response): 28 s on 4 vCPUs (AMD EPYC).", "pydefect, finite-size charge corrections, 18 runs: 2 to 3 s each on 4 vCPUs, summing to 44 s.", "Its runs, timed or not, include those on the perfect crystal, and the semilocal search for the defect's structures."]}}